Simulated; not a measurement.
{"formula": "BaMgO2", "space_group": "P4/nmm", "property": "band gap", "method": {"name": "HSE06, without phonons or spin–orbit coupling, but for the values that name the coupling", "program": "dft", "known_error": "In our tests on four oxides of alkali or alkaline-earth metals to which it gave over 4 eV, HSE06 was 1.0 to 1.7 eV narrower than the measured band gap."}, "notes": ["HSE06's band edges were sought on its k-mesh, at points where the ground state's bands lie at or near their edges, and where its own levels pointed to a narrower gap. So a place that symmetry doesn't fix is usually taken from those bands, and is only rough.", "Coordinates of k are in the reciprocal axes of the conventional cell.", "In hindsight, the tests on four oxides probably overstate HSE06's error by about a fifth, since for Li₂O and CaO they set its indirect gap against a measured one that is probably direct. With its direct gaps for those two, HSE06 is about 0.8 to 1.35 eV too narrow."], "values": {"band_gap_eV": 4.19, "gap_type": "indirect", "valence_top_at": "near k = (0.4, 0.4, 0)", "conduction_bottom_at": "Γ", "least_direct_gap_eV": 4.35, "least_direct_gap_at": "Γ", "band_gap_with_spin_orbit_eV": 4.19}, "structure": {"origin_choice": 2, "cell": {"a": 3.935, "c": 7.8}, "sites": [["Ba", "2c", 0.25, 0.25, 0.3226], ["Mg", "2c", 0.25, 0.25, 0.9211], ["O", "2a", 0.75, 0.25, 0], ["O", "2c", 0.25, 0.25, 0.661]], "relaxed_in": "r²SCAN", "starting_structure": "a calculated one from the Alexandria database"}, "ground_state": {"method": "r²SCAN", "program": "dft", "energy_above_hull_meV_per_atom": 35, "band_gap_eV": 3.19, "magnetic_order": "none"}, "notes_on_the_results": {"notes": ["Spin–orbit coupling doesn't change the gap in r²SCAN on this structure, and so is taken not to change HSE06's."]}, "run_times": {"this_property": ["HSE06 single point with band energies (8 atoms, 75 k-points, bands at 3 k-points): 20 s on 16 vCPUs (AMD EPYC).", "r²SCAN+SOC single point with band energies (8 atoms, 64 k-points, with a search for the band edges): 31 s on 16 vCPUs (AMD EPYC).", "Together these used 14 vCPU-minutes.", "Of these, the runs added for a study of the band edges with spin–orbit coupling used 8.3 vCPU-minutes."]}}